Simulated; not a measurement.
{"formula": "BaMgO2", "space_group": "Cmcm", "property": "point defect", "of": {"defect": "Ba on Mg's site"}, "method": {"name": "HSE06 supercell at one k-point, with the atoms held where r²SCAN left them after a search in PBEsol, and corrected for its size", "program": "VASP 6.6.1, with our DFT code for the band gap and the permittivities, and pydefect 0.10.1 for the correction", "known_error": "This sort of defect wasn't checked systematically, but donors' levels deeper than 0.1 eV were 0.3 eV from measured ones on average, and anion vacancies' 0.5 eV; it binds localised holes less deeply than our study in r²SCAN, by up to 2 eV in the widest gaps."}, "notes": ["Charges from +2 to −2 were calculated, in a supercell of 48 atoms whose images lie 10.0 Å apart. There, at one mean-value k-point, away from Γ, VASP relaxed 18 defect structures with PBEsol, and then, with r²SCAN, the best at each charge that the defect held. A relaxation stops, often at its first step in the second functional, once it is predicted to gain under 4 meV more in the first or 8 meV in the second, and that gain is counted. One that runs out of steps may have up to 50 meV left. The size correction (after Kumagai and Oba) uses a static permittivity of 13 to 21 by axis.", "An electron that might trap itself beside it wasn't sought. Only the nearest neighbours are listed, so longer bonds may be left out.", "The remaining notes are on the crystal's structure and ground state.", "The gap in r²SCAN is typically 20 to 30% too narrow, by our tests."], "caution": "Some of these results are doubtful; see the notes after them.", "values": {"host_band_gap_eV": 4.68, "stable_charges": [1, 0], "transition_levels": [{"charges": "+1/0", "above_valence_band_eV": 0.83, "below_conduction_band_eV": 3.85}]}, "structure": {"cell": {"a": 3.484, "b": 12.075, "c": 5.985}, "sites": [["Ba", "4c", 0, 0.3717, 0.25], ["Mg", "4c", 0, 0.1039, 0.25], ["O", "4a", 0, 0, 0], ["O", "4c", 0, 0.6887, 0.25]], "relaxed_in": "r²SCAN", "starting_structure": "a calculated one from the Open Quantum Materials Database"}, "ground_state": {"method": "r²SCAN", "program": "our DFT code", "energy_above_hull_meV_per_atom": 72, "magnetic_order": "none"}, "notes_on_the_results": {"notes": ["VASP then ran HSE06 on three of the defect's structures and on the perfect cell, with the atoms held. Those are the states that were stable in r²SCAN or might become so, and the hybrid hasn't tested any other charge. The valence-band top is the perfect cell's highest level, moved by r²SCAN's step from its k-point to the true top, and the gap of 4.7 eV is HSE06's by our DFT code.", "As the Fermi level rises through the gap, the defect's charge goes from +1 to 0. (+1/0) lies 0.83 eV above the valence-band top and 3.85 eV below the conduction-band bottom. No negative state was found to be stable in the gap.", "Counting from the valence-band top, the study from r²SCAN's energies, in the same gap, has (+1/0) at 1.23 eV. That study's energy at a charge of +1 isn't plain r²SCAN's, whose self-interaction tends to spread a carrier. The trapped hole's energy is taken from its orbital, as calculated in the same structure without that carrier.", "At a charge of 0, it has 4 O at 2.33 to 2.44 Å, where Mg had 4 O at 1.95 to 2.02 Å, and lies 0.4 Å off the site. At a charge of +1, with one unpaired electron and 78% of the atoms' spin on two O, it has 4 O at 2.31 to 2.40 Å, where Mg had 4 O at 1.95 to 2.02 Å, and lies 0.5 Å off the site.", "With self-interaction taken out, the study in r²SCAN traps a hole 1.23 eV from the valence-band top, at a charge of +1. Methods can differ by half an eV or more on such a carrier, even on one structure.", "HSE06 often makes so wide a gap too narrow, by a few tenths of an eV or, in the widest, by over 2 eV, so levels may lie further from one edge or both than is given, and one just inside the true gap may be missed.", "The remaining notes are on the crystal's structure and ground state.", "The crystal's relaxation began in space group Pnma with 16 atoms in the primitive cell, and ended within 0.03 Å of the higher symmetry of space group Cmcm.", "Another structure of this formula, one from the Materials Project in space group P3_121, lies 17 meV per atom below the crystal."]}, "run_times": {"this_property": ["Our DFT code, r²SCAN single point (8 atoms, 80 k-points): 7 s on 4 vCPUs (Intel Xeon).", "Our DFT code, HSE06 single point with band energies (8 atoms, 48 k-points, bands at 1 k-point): 15 s on 16 vCPUs (Intel Xeon).", "Our DFT code, r²SCAN single point with band energies (8 atoms, 162 k-points, bands at 4 k-points): 9 s on 4 vCPUs (Intel Xeon).", "Our DFT code, r²SCAN DFPT Γ-point phonons, permittivity and Born charges with their ground state (8 atoms, 80 k-points, further k-points of its own for the field's response): 12 s on 16 vCPUs (AMD EPYC).", "pydefect, finite-size charge corrections, 30 runs: 1 to 5 s each on 4 vCPUs, summing to 77 s.", "Its runs, timed or not, include those on the perfect crystal, and the semilocal search for the defect's structures."]}}